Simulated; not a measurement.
{"formula": "MnSc6O12", "space_group": "R-3", "property": "band gap and magnetic moments under pressure", "method": {"name": "r²SCAN+U (U = 1.7 eV on Mn), from cells of slightly less and more volume with the shape and atoms relaxed, at 0 K", "program": "dft", "known_error": "In our tests of r²SCAN on nine mostly stiff crystals without moments, the gap's dE/d ln V was on average 1.0 eV from the measured one and its dE/dP 7 meV per GPa, though a soft crystal's error per GPa can be many times that, and those tests say nothing of a magnet's slopes."}, "notes": ["The remaining notes are on the crystal's structure and ground state.", "In our tests on oxides, the gap in r²SCAN with a U missed measured ones by 0.5 eV on average, and was about as often too wide as too narrow.", "r²SCAN+U can choose the wrong magnetic order, or give one to a crystal that really has none."], "caution": "Some of these results are doubtful; see the notes after them.", "structure": {"cell": {"a": 9.135, "c": 8.636}, "sites": [["Mn", "3a", 0, 0, 0], ["Sc", "18f", 0.06, 0.2677, 0.6548], ["O", "18f", 0.0453, 0.225, 0.3982], ["O", "18f", 0.0418, 0.1985, 0.8904]], "relaxed_in": "r²SCAN+U (U = 1.7 eV on Mn)", "starting_structure": "a calculated one from the Alexandria database"}, "values": {"gap_slope_with_pressure_meV_per_GPa": -1.9, "gap_slope_with_log_volume_eV": 0.35, "least_direct_gap_slope_with_log_volume_eV": 0.47, "log_moment_slope_with_log_volume": 0.39, "hydrostatic_bulk_modulus_GPa": 188}, "ground_state": {"method": "r²SCAN+U", "program": "dft", "energy_above_hull_meV_per_atom": 111, "band_gap_eV": 0.26, "magnetic_order": "ferrimagnetic"}, "notes_on_the_results": {"notes": ["With 1% less and more volume (steps of 0.01 in ln V), and the shape and atoms relaxed, in the same magnetic order, the pressure changes by +1.93 and −1.84 GPa, which is a bulk modulus of 188 GPa. Each 1% of volume changes a by 0.31% and c by 0.37%.", "The r²SCAN+U gap changes by −4 meV when squeezed and by +3 meV when stretched, so dE/d ln V is 0.35 eV and dE/dP is −1.9 meV per GPa.", "The least direct gap changes by −5 meV when squeezed and by +4 meV when stretched, so its dE/d ln V is 0.47 eV and its dE/dP is −2.5 meV per GPa.", "The integral of the spin density's size, which is 0.30 μB per atom, changes by −0.38% when squeezed and by +0.40% when stretched, so d ln m/d ln V is 0.39. The net moment doesn't change.", "A slope of under 1 eV in the volume is within the method's error, so even its sign is unsure.", "The remaining notes are on the crystal's structure and ground state.", "A distortion to a lower symmetry strains the crystal by up to 2.1% and shifts atoms by up to 0.08 Å, which is averaged out in the structure that is given."]}, "run_times": {"this_property": ["r²SCAN+U relaxation in a fixed cell, 9 runs (38 atoms, 108 k-points, spin-polarised): from 84 s (1 step) to 3.9 min (7 steps) on 16 vCPUs (AMD EPYC), summing to 25 min.", "r²SCAN+U single point with band energies, 3 runs (38 atoms, 108 k-points, bands at 177 k-points, spin-polarised): 95 s to 2.2 min each on 16 vCPUs (AMD EPYC), summing to 5.8 min.", "Together these used 8.1 vCPU-hours."]}}